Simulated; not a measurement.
{"formula": "LaMg5Ni2", "space_group": "Immm", "property": "orbital make-up of the electronic states", "method": {"name": "r²SCAN, with Löwdin's projections of the states", "program": "our DFT code", "known_error": "In our tests on 61 crystals, our DFT code and VASP agreed within 0.05 eV on a centre and 1 point on a share nine times in ten, but another choice of orbitals often changes a share by 10 to 60% of itself, and typically moves a centre by 0.1 eV, or by 0.3 for an early metal's d and 0.7 for a metal's p."}, "notes": ["Our DFT code projects the states on free atoms' orbitals, made orthogonal by Löwdin's method, and our own script averages over energy, so counts and shares are approximate.", "A shell's centre is the mean energy of the middle 80% of its filled states, over all its element's atoms, and its marks are the means around their 10% and 90% points. Its count includes its share of the bonds, so a formally empty shell has one too.", "Energies are from the Fermi level, and states are counted down to −12 eV, or −17 for La 5d. A shell may have gaps between its marks, so its centre is a mean and needn't be a level. Weight in a distant band can pull a mark far out, and the centre too.", "Densities of states are of both spins, and are converged to about 5%, except beside narrow peaks and in dips. Those at the Fermi level are averaged over about 0.1 eV, so beside a steep edge they take in its tail.", "The d shell of La is wide enough to take in part of the neighbours' states, so its weight in the filled states and at the Fermi level can be too high.", "The f shell of La is empty in the free atom, so its count is mixed in from other states, and its weight in the filled states and at the Fermi level depends much on the projection."], "caution": "Some of these results are doubtful; see the notes after them.", "values": {"filled_shells": {"La 5d": {"electrons_per_atom": 2.6, "centre_eV": -1.72, "lower_mark_eV": -3.8, "upper_mark_eV": -0.3}, "La 4f": {"electrons_per_atom": 0.2, "centre_eV": -1.15, "lower_mark_eV": -2.3, "upper_mark_eV": -0.2}, "Ni 3d": {"electrons_per_atom": 9.1, "centre_eV": -1.59, "lower_mark_eV": -2.2, "upper_mark_eV": -1.0}}, "states_at_the_fermi_level_per_eV_per_atom": 0.63, "mean_states_per_eV_per_atom_in_ranges_from_the_fermi_level": {"−1.5 to 0 eV": 0.93, "−0.3 to 0 eV": 0.61, "0 to 0.3 eV": 0.59, "0 to 1.5 eV": 0.53}, "shares_at_the_fermi_level_percent": {"La 5d": 23, "Ni 3d": 19, "La 4f": 2, "the rest": 56}, "states_at_the_fermi_level_per_eV_per_atom_of_its_element": {"La 5d": 1.14, "La 4f": 0.1, "Ni 3d": 0.47}}, "structure": {"cell": {"a": 4.149, "b": 8.147, "c": 9.787}, "sites": [["La", "2a", 0, 0, 0], ["Mg", "2d", 0.5, 0, 0.5], ["Mg", "8l", 0, 0.1836, 0.3353], ["Ni", "4j", 0.5, 0, 0.2311]], "relaxed_in": "r²SCAN", "starting_structure": "a calculated one from the Alexandria database"}, "ground_state": {"method": "r²SCAN", "program": "our DFT code", "energy_above_hull_meV_per_atom": 39, "magnetic_order": "none"}, "notes_on_the_results": {"notes": ["Within 1.5 eV of the Fermi level the density of states, per eV and atom and averaged over about 0.1 eV, is highest (3.59) at the lower end of that range. Within 1.5 eV of the Fermi level it is lowest (0.41) at +1.20 eV.", "The rest of the states lies in shells that aren't named, such as most elements' outer s, or in no orbital, as between the atoms. At the Fermi level it is so large that the named shells are a poor description. Most metals' empty p shells aren't projected on, so their neighbours' counts and shares take in part of that weight."]}, "run_times": {"this_property": ["Our DFT code, r²SCAN single point with density of states (8 atoms, 10×10×10 k-mesh, 18×18×18 k-mesh for the density of states): 41 s on 16 vCPUs (AMD EPYC)."]}}